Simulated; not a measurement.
{"formula": "CoWO3F2", "space_group": "Cmcm", "property": "Bader charges", "method": {"name": "r²SCAN+U (U = 2.3 eV on Co and 3 eV on W), with Bader's analysis of the density", "program": "our DFT code", "known_error": "In our tests on over 100 crystals, our DFT code's and VASP's mean charges of an element differed by 0.01 e in the median, and by about 0.3 e at most, in perchlorates, where our DFT code's match a calculation with all the electrons."}, "notes": ["Sites are numbered by element in the order of the structure's list, and are given only where an element's atoms differ by 0.05 e or more.", "A Bader charge is not an oxidation state: in a salt it's usually smaller, and in an alloy it also counts how the atoms share the space.", "Our own script averages the atoms' charges, and gives any maximum of the density on a bond between two like atoms of a non-metal or metalloid to those atoms.", "The values leave out spin–orbit coupling.", "The remaining notes are on the crystal's structure and ground state.", "In our tests on oxides, the gap in r²SCAN with a U missed measured ones by 0.5 eV on average, and was about as often too wide as too narrow.", "r²SCAN+U can choose the wrong magnetic order, or give one to a crystal that really has none."], "values": {"mean_charges_e": {"Co": 1.56, "W": 3.23, "O": -1.08, "F": -0.77}, "charges_of_unlike_sites_e": {"O1": -1.16, "O2": -1.04}, "mean_basin_volumes_Å3": {"Co": 9.8, "W": 9.0, "O": 14.9, "F": 12.7}}, "structure": {"cell": {"a": 3.625, "b": 10.15, "c": 9.647}, "sites": [["Co", "4a", 0, 0, 0], ["W", "4c", 0, 0.2707, 0.25], ["O", "4c", 0, 0.8199, 0.25], ["O", "8f", 0, 0.1605, 0.1105], ["F", "8f", 0, 0.4319, 0.1072]], "relaxed_in": "r²SCAN+U (U = 2.3 eV on Co and 3 eV on W)", "starting_structure": "a calculated one from the Open Quantum Materials Database"}, "ground_state": {"method": "r²SCAN+U", "program": "our DFT code", "energy_above_hull_meV_per_atom": 17, "magnetic_order": "antiferromagnetic"}, "notes_on_the_results": {"notes": ["The remaining notes are on the crystal's structure and ground state.", "The crystal's relaxation began in space group P2_1/m with 14 atoms in the primitive cell, and ended within 0.03 Å of the higher symmetry of space group Cmcm."]}, "run_times": {"this_property": ["Our DFT code, r²SCAN+U single point with Bader charges (28 atoms, 120 k-points, spin-polarised): 44 s on 16 vCPUs (AMD EPYC)."]}}